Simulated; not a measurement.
{"formula": "Y5AgS8", "space_group": "I-4", "property": "effective masses", "method": {"name": "r²SCAN without spin–orbit coupling or phonons, as the bare bands' conductivity masses, averaged over each edge's carriers at 300 K", "program": "The DFT code and BoltzTraP2 26.3.1", "known_error": "In our tests against HSE06 with spin–orbit coupling, r²SCAN's mean masses were 8% off for the electrons of 12 semiconductors and 13% off for the holes of nine, which were mostly too light."}, "notes": ["A carrier's mass is the harmonic mean over directions.", "The distance to the next band is the least at one k-point, among the states within 0.1 eV of the edge.", "Coordinates of k are in the reciprocal axes of the conventional cell.", "The remaining notes are on the crystal's structure and ground state.", "r²SCAN puts Cu's and Ag's filled d levels too high, so such a compound's gap is typically 0.6 to 1.1 eV too narrow, and can close."], "values": {"electron_mass_mₑ": 1.3, "electron_masses_by_direction_mₑ": {"in the ab plane": 1.2, "along c": 1.5}, "electron_density_of_states_mass_mₑ": 1.2, "effective_density_of_conduction_states_at_300_K_per_cm3": 3.4e+19, "conduction_bottom_at": "Γ", "distance_to_the_next_conduction_band_eV": 0.17, "hole_mass_mₑ": 1.4, "hole_masses_by_direction_mₑ": {"in the ab plane": 0.95, "along c": 12}, "hole_density_of_states_mass_mₑ": 3.1, "effective_density_of_valence_states_at_300_K_per_cm3": 1.4e+20, "valence_top_at": "zone-boundary point k = (0.5, 0.5, 0)", "distance_to_the_next_valence_band_eV": 0.69}, "structure": {"cell": {"a": 8.346, "c": 8.357}, "sites": [["Ag", "2a", 0, 0, 0], ["Y", "2c", 0, 0.5, 0.25], ["Y", "8g", 0.1378, 0.2531, 0.6317], ["S", "8g", 0.0675, 0.3185, 0.9465], ["S", "8g", 0.0715, 0.1884, 0.3199]], "relaxed_in": "r²SCAN", "starting_structure": "a calculated one from the Alexandria database"}, "ground_state": {"method": "r²SCAN", "program": "dft", "energy_above_hull_meV_per_atom": 49, "magnetic_order": "none"}, "run_times": {"this_property": ["r²SCAN single point with band energies (14 atoms, 32 k-points, bands at 32 k-points): 21 s on 4 vCPUs (AMD EPYC).", "r²SCAN single point with band energies, 4 runs (14 atoms, 32 k-points): from 25 s (bands at 216 k-points) to 38 s (bands at 320 k-points) on 16 vCPUs (AMD EPYC), summing to 1.9 min.", "BoltzTraP2, band interpolation and Boltzmann transport (14 atoms, 5 bands, 468 irreducible k-points): 4 s on 4 vCPUs (AMD EPYC).", "Together these used 33 vCPU-minutes."]}}